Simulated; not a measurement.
{"formula": "VO2", "space_group": "Pnma", "property": "band gap", "method": {"name": "HSE06, without phonons or spin–orbit coupling", "program": "dft", "known_error": "In our tests on seven magnetic oxides of Ti or V, HSE06's gap was 0.9 to 2.2 eV wider than the measured one."}, "notes": ["The least direct gap is taken within one spin.", "HSE06's band edges were sought on its k-mesh, at points where the ground state's bands lie at or near their edges, and where its own levels pointed to a narrower gap. So a place that symmetry doesn't fix is usually taken from those bands, and is only rough.", "HSE06 can hold up moments and open a false gap in a compound that is really a metal, as many with one d electron or a mixed valence are.", "Coordinates of k are in the reciprocal axes of the conventional cell.", "The remaining notes are on the crystal's structure and ground state.", "A crystal with this formula and space group has been made, but this one began from another, predicted structure, and needn't have the same arrangement of atoms.", "r²SCAN+U can choose the wrong magnetic order, or give one to a crystal that really has none.", "A U can give moments to a compound with one d electron that really has none, as it does the metal SrVO₃, and VO₂, whose ions really pair."], "caution": "The crystal's structure or ground state is in some doubt; see the notes after the results.", "structure": {"cell": {"a": 8.593, "b": 3.021, "c": 10.179}, "sites": [["V", "4c", 0.0596, 0.25, 0.1133], ["V", "4c", 0.0811, 0.25, 0.6028], ["O", "4c", 0.0736, 0.25, 0.4289], ["O", "4c", 0.284, 0.25, 0.139], ["O", "4c", 0.3892, 0.25, 0.4849], ["O", "4c", 0.487, 0.25, 0.7234]], "relaxed_in": "r²SCAN+U (U = 1 eV on V)", "starting_structure": "a calculated one from the Alexandria database"}, "values": {"band_gap_eV": 2.33, "gap_type": "indirect", "valence_top_at": "near k = (0, 0.23, 0.43)", "conduction_bottom_at": "near k = (0.33, 0, 0)", "least_direct_gap_eV": 2.58, "least_direct_gap_at": "Γ", "sizes_of_the_largest_moments_within_atomic_spheres_μB": {"V": 0.79}}, "measured": ["Measured on VO2 (phase not stated): band gap 0.67 eV (semiconducting state, below transition).", "Measured on VO2 (monoclinic M1, P21/c): band gap 0.6 eV.", "Measured on VO2 (phase not stated): band gap 0.61 eV (semiconducting phase, from analysis of transport data, electrical measurements)."], "ground_state": {"method": "r²SCAN+U", "program": "dft", "energy_above_hull_meV_per_atom": 75, "band_gap_eV": 0.85, "magnetic_order": "ferromagnetic"}, "notes_on_the_results": {"notes": ["Both edges belong to the majority spin.", "The remaining notes are on the crystal's structure and ground state.", "The crystal lies 75 meV per atom above another structure of this formula, one from our own calculations in space group P2_1/c.", "Another structure of this formula, a measured one (COD 3000344) in space group P2_1/c, lies 66 meV per atom below the crystal."]}, "run_times": {"this_property": ["HSE06 single point with band energies (24 atoms, 32 k-points, bands at 4 k-points, spin-polarised): 51 s on 16 vCPUs (AMD EPYC)."]}}